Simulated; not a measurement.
{"formula": "Cu2Mn3Sn(PO4)6", "space_group": "P1", "property": "electric field gradients and quadrupole couplings", "method": {"name": "r²SCAN+U (U = 3 eV on Cu and 1.7 eV on Mn)", "program": "dft", "known_error": "In our tests on 74 crystals, none a known magnet or with a U, 83 quadrupole couplings lay typically 10% from the measured ones, but small ones can be far off, and in four salts with nearly degenerate d orbitals Fe's Mössbauer splittings were mostly 1.6 to 3 times too large."}, "notes": ["The gradients are for atoms at rest. Vzz is the tensor's principal value of largest size. A coupling is the size of eQVzz/h, for the isotope's tabulated quadrupole moment Q (Stone, IAEA, INDC(NDS)-0833, 2021). A site's number counts its element's sites in the structure's order.", "Spin–orbit coupling is left out, which can move the gradients at and beside Sn. In our tests it moved some heavy elements' by next to nothing, and Bi's in Bi₂Se₃ by over half.", "The gradients are those of the magnetic state, whose order, uneven filling of the orbitals or slight distortion can give a site a gradient or an asymmetry that the structure's symmetry forbids. Where it makes a site's atoms differ, the largest is given. An NQR line leaves out the hyperfine field of that order, which would split it.", "The remaining notes are on the crystal's structure and ground state.", "In our tests on ten oxides and oxychlorides of divalent Cu, the gap in r²SCAN with a U missed measured ones by 0.4 eV on average, and was from 1.0 too narrow to 0.4 too wide.", "r²SCAN+U can choose the wrong magnetic order, or give one to a crystal that really has none.", "Where Cu is beyond divalent, the gap and the moments can be false: r²SCAN with a U gave both to LaCuO₃, whose films are paramagnetic metals (Wang et al., arXiv:2504.07369, 2025).", "With a U, an order of the d orbitals can distort a crystal far more than it really does."], "caution": "Some of these results are doubtful; see the notes after them.", "structure": {"cell": {"a": 8.266, "b": 8.284, "c": 8.558, "alpha": 93.32, "beta": 116.71, "gamma": 118.34}, "sites": [["Cu", "1a", 0, 0, 0], ["Cu", "1a", 0.0134, 0.5003, 0.5169], ["Mn", "1a", 0.2999, 0.3633, 0.6701], ["Mn", "1a", 0.2998, 0.8699, 0.168], ["Mn", "1a", 0.719, 0.1448, 0.8676], ["Sn", "1a", 0.7191, 0.6432, 0.3679], ["P", "1a", 0.1955, 0.4611, 0.2535], ["P", "1a", 0.2349, 0.956, 0.493], ["P", "1a", 0.4855, 0.2455, 0.0492], ["P", "1a", 0.5289, 0.7624, 0.9808], ["P", "1a", 0.789, 0.5427, 0.7605], ["P", "1a", 0.8034, 0.0678, 0.5587], ["O", "1a", 0.0202, 0.2599, 0.0878], ["O", "1a", 0.0474, 0.7502, 0.4653], ["O", "1a", 0.1606, 0.4476, 0.4146], ["O", "1a", 0.1775, 0.6204, 0.1893], ["O", "1a", 0.2038, 0.9496, 0.3017], ["O", "1a", 0.2081, 0.1125, 0.5503], ["O", "1a", 0.3066, 0.0829, 0.0725], ["O", "1a", 0.3541, 0.5996, 0.7903], ["O", "1a", 0.3751, 0.3228, 0.9182], ["O", "1a", 0.4122, 0.8269, 0.0331], ["O", "1a", 0.4139, 0.4893, 0.3101], ["O", "1a", 0.4464, 0.9811, 0.6425], ["O", "1a", 0.5612, 0.4965, 0.6759], ["O", "1a", 0.5934, 0.1704, 0.9902], ["O", "1a", 0.5979, 0.0393, 0.41], ["O", "1a", 0.6672, 0.7141, 0.1344], ["O", "1a", 0.6772, 0.4006, 0.2456], ["O", "1a", 0.7031, 0.9265, 0.9515], ["O", "1a", 0.8105, 0.3823, 0.8279], ["O", "1a", 0.8289, 0.9007, 0.5224], ["O", "1a", 0.8355, 0.0799, 0.7536], ["O", "1a", 0.8369, 0.5522, 0.6012], ["O", "1a", 0.9537, 0.7414, 0.9187], ["O", "1a", 0.9949, 0.2658, 0.5861]], "relaxed_in": "r²SCAN+U (U = 3 eV on Cu and 1.7 eV on Mn)", "starting_structure": "a calculated one from the Alexandria database"}, "values": {"sites": {"Cu1": {"Vzz_1e21_V_per_m2": -23.0, "asymmetry": 0.19, "Vzz_axis": "at 86° to its shortest bond (to O)", "isotope": "63Cu", "quadrupole_coupling_size_MHz": 122, "highest_NQR_line_MHz": 61.4}, "Cu2": {"Vzz_1e21_V_per_m2": -22.6, "asymmetry": 0.2, "Vzz_axis": "at 89° to its shortest bond (to O)", "isotope": "63Cu", "quadrupole_coupling_size_MHz": 120, "highest_NQR_line_MHz": 60.5}, "Mn1": {"Vzz_1e21_V_per_m2": -6.2, "asymmetry": 0.61, "isotope": "55Mn", "quadrupole_coupling_size_MHz": 49.5, "highest_NQR_line_MHz": 14.0}, "Mn2": {"Vzz_1e21_V_per_m2": -6.18, "asymmetry": 0.67, "isotope": "55Mn", "quadrupole_coupling_size_MHz": 49.3, "highest_NQR_line_MHz": 13.8}, "Mn3": {"Vzz_1e21_V_per_m2": -4.17, "asymmetry": 0.43, "isotope": "55Mn", "quadrupole_coupling_size_MHz": 33.3, "highest_NQR_line_MHz": 9.67}, "Sn": {"Vzz_1e21_V_per_m2": -8.66, "asymmetry": 0.47}, "P1": {"Vzz_1e21_V_per_m2": 1.76, "asymmetry": 0.89}, "P2": {"Vzz_1e21_V_per_m2": 1.86, "asymmetry": 0.89}, "P3": {"Vzz_1e21_V_per_m2": -2.72, "asymmetry": 0.33}, "P4": {"Vzz_1e21_V_per_m2": 2.01, "asymmetry": 0.67}, "P5": {"Vzz_1e21_V_per_m2": 1.86, "asymmetry": 0.9}, "P6": {"Vzz_1e21_V_per_m2": -2.89, "asymmetry": 0.4}, "O1": {"Vzz_1e21_V_per_m2": -11.9, "asymmetry": 0.65, "isotope": "17O", "quadrupole_coupling_size_MHz": 7.37, "highest_NQR_line_MHz": 2.07}, "O2": {"Vzz_1e21_V_per_m2": -11.0, "asymmetry": 0.84, "isotope": "17O", "quadrupole_coupling_size_MHz": 6.83, "highest_NQR_line_MHz": 1.85}, "O3": {"Vzz_1e21_V_per_m2": 10.4, "asymmetry": 0.62, "isotope": "17O", "quadrupole_coupling_size_MHz": 6.43, "highest_NQR_line_MHz": 1.81}, "O4": {"Vzz_1e21_V_per_m2": 10.8, "asymmetry": 0.27, "isotope": "17O", "quadrupole_coupling_size_MHz": 6.7, "highest_NQR_line_MHz": 1.98}, "O5": {"Vzz_1e21_V_per_m2": 10.3, "asymmetry": 0.74, "isotope": "17O", "quadrupole_coupling_size_MHz": 6.4, "highest_NQR_line_MHz": 1.77}, "O6": {"Vzz_1e21_V_per_m2": 11.4, "asymmetry": 0.14, "isotope": "17O", "quadrupole_coupling_size_MHz": 7.07, "highest_NQR_line_MHz": 2.11}, "O7": {"Vzz_1e21_V_per_m2": -10.4, "asymmetry": 0.84, "isotope": "17O", "quadrupole_coupling_size_MHz": 6.43, "highest_NQR_line_MHz": 1.75}, "O8": {"Vzz_1e21_V_per_m2": 10.3, "asymmetry": 0.78, "isotope": "17O", "quadrupole_coupling_size_MHz": 6.38, "highest_NQR_line_MHz": 1.75}, "O9": {"Vzz_1e21_V_per_m2": 8.79, "asymmetry": 0.27, "isotope": "17O", "quadrupole_coupling_size_MHz": 5.44, "highest_NQR_line_MHz": 1.61}, "O10": {"Vzz_1e21_V_per_m2": 11.6, "asymmetry": 0.11, "isotope": "17O", "quadrupole_coupling_size_MHz": 7.2, "highest_NQR_line_MHz": 2.16}, "O11": {"Vzz_1e21_V_per_m2": 12.9, "asymmetry": 0.19, "isotope": "17O", "quadrupole_coupling_size_MHz": 8.01, "highest_NQR_line_MHz": 2.38}, "O12": {"Vzz_1e21_V_per_m2": 12.7, "asymmetry": 0.36, "isotope": "17O", "quadrupole_coupling_size_MHz": 7.84, "highest_NQR_line_MHz": 2.3}, "O13": {"Vzz_1e21_V_per_m2": 10.4, "asymmetry": 0.37, "isotope": "17O", "quadrupole_coupling_size_MHz": 6.47, "highest_NQR_line_MHz": 1.89}, "O14": {"Vzz_1e21_V_per_m2": 12.5, "asymmetry": 0.13, "isotope": "17O", "quadrupole_coupling_size_MHz": 7.77, "highest_NQR_line_MHz": 2.32}, "O15": {"Vzz_1e21_V_per_m2": 9.17, "asymmetry": 0.19, "isotope": "17O", "quadrupole_coupling_size_MHz": 5.68, "highest_NQR_line_MHz": 1.69}, "O16": {"Vzz_1e21_V_per_m2": 12.2, "asymmetry": 0.27, "isotope": "17O", "quadrupole_coupling_size_MHz": 7.57, "highest_NQR_line_MHz": 2.24}, "O17": {"Vzz_1e21_V_per_m2": 10.3, "asymmetry": 0.8, "isotope": "17O", "quadrupole_coupling_size_MHz": 6.4, "highest_NQR_line_MHz": 1.75}, "O18": {"Vzz_1e21_V_per_m2": -12.2, "asymmetry": 0.61, "isotope": "17O", "quadrupole_coupling_size_MHz": 7.57, "highest_NQR_line_MHz": 2.14}, "O19": {"Vzz_1e21_V_per_m2": 13.0, "asymmetry": 0.16, "isotope": "17O", "quadrupole_coupling_size_MHz": 8.07, "highest_NQR_line_MHz": 2.41}, "O20": {"Vzz_1e21_V_per_m2": 13.0, "asymmetry": 0.17, "isotope": "17O", "quadrupole_coupling_size_MHz": 8.05, "highest_NQR_line_MHz": 2.4}, "O21": {"Vzz_1e21_V_per_m2": -10.5, "asymmetry": 1.0, "isotope": "17O", "quadrupole_coupling_size_MHz": 6.48, "highest_NQR_line_MHz": 1.71}, "O22": {"Vzz_1e21_V_per_m2": -11.0, "asymmetry": 0.82, "isotope": "17O", "quadrupole_coupling_size_MHz": 6.82, "highest_NQR_line_MHz": 1.86}, "O23": {"Vzz_1e21_V_per_m2": 10.6, "asymmetry": 0.62, "isotope": "17O", "quadrupole_coupling_size_MHz": 6.59, "highest_NQR_line_MHz": 1.86}, "O24": {"Vzz_1e21_V_per_m2": -10.1, "asymmetry": 0.85, "isotope": "17O", "quadrupole_coupling_size_MHz": 6.25, "highest_NQR_line_MHz": 1.69}}}, "ground_state": {"method": "r²SCAN+U", "program": "dft", "energy_above_hull_meV_per_atom": 58, "magnetic_order": "ferrimagnetic"}, "notes_on_the_results": {"notes": ["By Löwdin's projections, Cu1's d orbitals hold 9.22 electrons, and dxy + dx²−y² − (dxz + dyz)/2 − dz² is −0.72, with z along the axis of Vzz; Cu2's d orbitals hold 9.22 electrons, and dxy + dx²−y² − (dxz + dyz)/2 − dz² is −0.72, with z along the axis of Vzz. These counts move charge from anions to cations, so they compare only between sites with like neighbours, and to about 0.03 electron. A positive imbalance makes Vzz more positive, but uneven p orbitals, which aren't counted, often outweigh it.", "Where the asymmetry is near 1, Vzz's sign and axis say little.", "The remaining notes are on the crystal's structure and ground state.", "The crystal's relaxation began in space group R3 with 36 atoms in the primitive cell, and didn't keep that symmetry.", "The electrons with a U may settle in several states, and this is the lowest that a search found in this cell."]}, "run_times": {"this_property": ["r²SCAN+U single point with electric field gradients (36 atoms, 5×5×5 k-mesh, spin-polarised): 4.3 min on 16 vCPUs (AMD EPYC).", "r²SCAN+U single point (36 atoms, 5×5×5 k-mesh, spin-polarised): 4.8 min on 16 vCPUs (AMD EPYC).", "Together these used 2.4 vCPU-hours."]}}